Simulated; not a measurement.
{"material": "amorphous SiO₂/largely crystalline HfO₂ with an oxide layer of 50% Lu and 50% Sr", "family": "dipole layers between amorphous silica and largely crystalline hafnia", "design": {"dopant": "Sr", "codopant": "Lu", "share": 50}, "added_cations_1e14_per_cm2": {"Lu": 3.63, "Sr": 3.63}, "method": "Learned potentials made this structure. NEP89 quenched the two films, and PET-MAD relaxed them, and then, with every mass set to 25 u, melted the middle of the stack at 5000 K, held it at 3200 K for 4.5 ps, cooled it to 1400 K in 9 ps and then to 100 K, and relaxed it. r²SCAN at 500 eV (PAW, Γ point, dipole correction) then relaxed it for up to 12 steps, towards 0.12 eV/Å. Atoms tagged 0 stayed where the potentials put them, and those tagged 2 moved as one body. The undoped stacks' and crystalline oxides' values were calculated beforehand in the DFT code, with the same PAW files. A threshold shift is the vacuum step of a blank, which is the same stack with a layer of HfO₂, less this stack's.", "check_against_measurements": "This method missed its check: for six elements, differences between mean shifts were 0.32 V off, where 0.25 was allowed and predicting no change gives 0.44. That supports a large change's direction, and not its size. The other quantities are unchecked. No measured shift was compared for Lu. Measured with Sr alone, in other stacks: the most negative of five caps of unknown dose (Kirsch et al., Applied Physics Letters, 2008), whose shifts were 0.25 to 0.6 V in size (Sivasubramani et al., VLSI Symposium 2007).", "limits": "There is no silicon channel, gate metal or fixed charge, and the layer was put at the interface by hand. The potentials have no explicit long-range electrostatics. PET-MAD's energies favour large dipoles more than r²SCAN's do, so it probably exaggerates differences between layers. The slab's free faces can set its gap. The melt's height is fixed by an assumed volume for each oxide, which the added thickness mostly repeats.", "note": "This is one small glass. Its step scatters from glass to glass by 0.6 to 1.2 V, depending on the layer, so only the mean of many is a prediction. A state's shares are as the DFT code divides it among the atoms, and another division would give other shares.", "zero_of_the_shifts": "The blank only adds HfO₂ to HfO₂, which should shift nothing, yet its vacuum step lies 0.26 ± 0.05 V from that of the stack with no layer, for an unknown cause. So the zero of these shifts is unsure by about that much, and those from the blank were mostly more negative than the measured ones.", "threshold_shift_of_all_cells_V": {"mean": -0.801, "standard_error": 0.08, "cells": 128, "mean_from_the_stack_with_no_layer": -0.537}, "r2SCAN": {"vacuum_step_hafnia_less_silica_eV": -0.962, "slab_gap_eV": 4.333, "highest_filled_state_shares": {"O": 0.95, "Si": 0.0, "Hf": 0.05, "Sr": 0.0, "Lu": 0.0}, "lowest_empty_state_shares": {"O": 0.58, "Si": 0.05, "Hf": 0.25, "Sr": 0.07, "Lu": 0.05}, "threshold_shift_V": -0.006, "largest_force_left_eV_per_angstrom": 0.14, "dopants": {"Lu": {"effective_coordination_number": 5.45, "oxygen_bond_angstrom": 2.207, "share_of_its_oxygens_on_Si": 0.1, "share_of_its_oxygens_on_Hf": 0.9}, "Sr": {"effective_coordination_number": 5.72, "oxygen_bond_angstrom": 2.557, "share_of_its_oxygens_on_Si": 0.43, "share_of_its_oxygens_on_Hf": 0.7}}, "Si_O_Si_bridges": 44, "oxygens_on_one_Si": 8, "O_O_bonds": 0}, "structure_from_the_learned_potentials": {"cell_angstrom": [10.5, 10.5, 29.0], "elements": "O O O Si O O Si O O Si Si Si O O Si Si O Si O Si O Si Si Si O O Si O Si O O O Si Si O O Si O O Si O O Si O O O O O O O O O O Si O Si Si O O Si O O O O O O O O Si O O O O Hf Hf O O O O O O O O Hf Hf O O Hf O O O Hf O O O O Hf Hf O O O O Hf O Hf O O O Hf O Hf Hf O O O O O Hf Hf Hf O O O Hf Hf O O Hf O Hf O O O Hf O Hf O O O O Hf O Hf O O Sr O Lu Lu O O O O O Sr Sr Lu Lu O Sr O O", "tags": "011011110011110001000010000011011101011110111101000011001110011110001010212112212221211212111111112222111222212212111221122122111222221121122211111111111111111111", "positions_angstrom": [[9.99, 1.163, 5.324], [5.345, 2.52, 11.044], [3.46, 4.24, 13.36], [6.334, 0.602, 7.113], [0.806, 5.93, 10.0], [7.403, 2.633, 12.777], [6.466, 3.485, 11.779], [1.832, 6.805, 13.6], [8.33, 4.993, 7.816], [7.31, 4.896, 9.08], [9.826, 2.293, 9.14], [3.388, 8.849, 11.066], [6.54, 8.766, 10.692], [9.603, 0.707, 9.625], [10.016, 8.405, 7.704], [2.273, 7.023, 6.934], [2.165, 5.665, 6.035], [5.73, 7.693, 9.743], [5.89, 4.426, 8.4], [10.462, 2.546, 6.113], [2.137, 4.033, 8.105], [7.879, 7.685, 5.89], [2.581, 3.608, 12.087], [8.198, 4.75, 6.199], [9.816, 9.944, 7.203], [5.176, 10.099, 6.561], [4.969, 8.501, 6.783], [7.59, 0.715, 6.095], [4.412, 1.215, 11.503], [6.78, 6.466, 9.518], [8.616, 7.689, 7.328], [5.479, 0.362, 12.473], [6.758, 9.959, 11.741], [0.306, 7.418, 13.457], [2.608, 6.528, 8.458], [7.425, 4.26, 10.62], [9.007, 10.452, 5.878], [7.656, 9.7, 13.023], [2.785, 4.441, 10.654], [7.984, 0.866, 9.449], [10.383, 7.314, 11.851], [3.49, 7.952, 6.339], [4.768, 5.093, 13.884], [0.251, 8.931, 13.955], [8.132, 2.413, 8.896], [5.139, 8.113, 17.166], [8.546, 9.016, 5.126], [7.364, 0.681, 10.895], [6.987, 0.029, 8.478], [0.841, 7.789, 6.983], [8.214, 6.169, 5.356], [1.482, 3.083, 5.752], [5.867, 4.7, 12.717], [3.166, 7.719, 13.848], [6.249, 7.796, 6.045], [5.566, 3.624, 7.001], [2.103, 5.156, 9.314], [4.368, 7.606, 10.662], [10.156, 8.225, 9.308], [2.477, 4.132, 6.52], [10.492, 2.224, 7.695], [5.008, 4.752, 15.454], [3.089, 2.018, 11.993], [1.915, 8.467, 10.519], [0.579, 1.794, 16.346], [5.664, 2.043, 7.313], [4.088, 3.887, 6.372], [4.992, 8.235, 8.372], [0.609, 7.518, 10.398], [6.736, 4.058, 5.952], [10.404, 3.349, 10.123], [9.41, 3.754, 5.769], [3.578, 0.464, 21.86], [8.763, 0.667, 19.662], [2.165, 5.721, 22.345], [0.282, 5.668, 16.764], [0.144, 0.254, 19.385], [8.786, 2.222, 23.824], [8.788, 9.218, 23.825], [9.526, 2.529, 18.529], [1.05, 0.472, 22.059], [6.301, 3.973, 22.06], [0.728, 9.222, 23.871], [3.789, 7.497, 19.72], [10.082, 0.471, 23.452], [7.61, 2.257, 20.238], [2.376, 5.791, 20.256], [2.166, 9.221, 22.345], [9.806, 6.386, 14.219], [8.787, 5.723, 23.827], [7.651, 7.48, 18.093], [1.098, 5.919, 18.556], [8.087, 0.354, 17.808], [4.7, 2.466, 19.18], [4.982, 9.16, 19.833], [4.691, 5.688, 19.035], [1.194, 9.232, 18.506], [8.377, 4.037, 19.498], [8.829, 7.466, 21.867], [3.536, 9.219, 23.818], [8.83, 0.466, 21.868], [0.728, 2.222, 23.872], [7.225, 1.035, 14.1], [6.14, 10.157, 15.19], [8.952, 5.378, 15.988], [6.302, 0.474, 22.059], [3.577, 3.968, 21.861], [1.049, 3.971, 22.057], [4.83, 7.471, 23.446], [9.929, 5.313, 19.531], [7.418, 9.222, 22.352], [2.164, 2.222, 22.344], [2.18, 4.064, 18.218], [5.976, 2.221, 23.873], [5.033, 0.276, 17.793], [0.396, 9.366, 16.735], [9.368, 3.62, 15.288], [4.829, 0.47, 23.445], [10.082, 3.97, 23.451], [8.97, 1.95, 16.461], [7.794, 4.586, 17.613], [1.051, 7.47, 22.058], [6.303, 7.473, 22.061], [3.602, 4.019, 19.73], [4.83, 3.971, 23.446], [5.976, 5.721, 23.874], [7.416, 6.511, 15.556], [3.895, 0.516, 19.601], [2.467, 9.186, 20.234], [7.416, 2.222, 22.351], [3.535, 2.219, 23.815], [3.536, 5.722, 23.816], [0.729, 5.72, 23.871], [10.082, 7.47, 23.45], [3.284, 0.82, 15.518], [8.697, 7.265, 19.744], [3.579, 7.467, 21.86], [2.402, 2.208, 20.239], [7.912, 9.256, 20.132], [8.827, 3.97, 21.868], [7.417, 5.722, 22.353], [5.976, 9.223, 23.872], [4.448, 9.795, 16.066], [7.462, 5.707, 20.256], [0.014, 7.706, 19.121], [8.545, 8.711, 15.192], [2.436, 7.499, 18.212], [1.15, 2.048, 18.454], [6.019, 6.18, 17.089], [3.001, 8.612, 15.18], [2.499, 0.351, 18.189], [7.074, 2.187, 15.72], [1.132, 3.639, 12.748], [3.312, 8.848, 12.681], [9.668, 4.586, 11.935], [4.962, 2.502, 16.69], [6.531, 9.32, 18.342], [1.251, 10.432, 15.226], [4.423, 6.697, 13.811], [1.376, 3.948, 15.141], [3.865, 10.394, 10.636], [9.018, 0.655, 14.909]]}, "structure_after_r2SCAN": {"cell_angstrom": [10.5, 10.5, 29.0], "elements": "O O O Si O O Si O O Si Si Si O O Si Si O Si O Si O Si Si Si O O Si O Si O O O Si Si O O Si O O Si O O Si O O O O O O O O O O Si O Si Si O O Si O O O O O O O O Si O O O O Hf Hf O O O O O O O O Hf Hf O O Hf O O O Hf O O O O Hf Hf O O O O Hf O Hf O O O Hf O Hf Hf O O O O O Hf Hf Hf O O O Hf Hf O O Hf O Hf O O O Hf O Hf O O O O Hf O Hf O O Sr O Lu Lu O O O O O Sr Sr Lu Lu O Sr O O", "tags": "011011110011110001000010000011011101011110111101000011001110011110001010212112212221211212111111112222111222212212111221122122111222221121122211111111111111111111", "positions_angstrom": [[9.99, 1.163, 5.324], [5.416, 2.492, 10.943], [3.546, 4.224, 13.306], [6.334, 0.602, 7.113], [0.828, 5.952, 9.998], [7.534, 2.628, 12.609], [6.536, 3.453, 11.667], [1.872, 6.954, 13.58], [8.33, 4.993, 7.816], [7.31, 4.896, 9.08], [9.85, 2.272, 9.155], [3.406, 8.902, 10.937], [6.557, 8.726, 10.719], [9.641, 0.676, 9.611], [10.016, 8.405, 7.704], [2.273, 7.023, 6.934], [2.165, 5.665, 6.035], [5.736, 7.687, 9.739], [5.89, 4.426, 8.4], [10.462, 2.546, 6.113], [2.137, 4.033, 8.105], [7.879, 7.685, 5.89], [2.627, 3.588, 12.061], [8.198, 4.75, 6.199], [9.816, 9.944, 7.203], [5.176, 10.099, 6.561], [4.969, 8.501, 6.783], [7.59, 0.715, 6.095], [4.47, 1.208, 11.419], [6.773, 6.457, 9.513], [8.616, 7.689, 7.328], [5.511, 0.37, 12.436], [6.802, 9.923, 11.752], [0.396, 7.696, 13.34], [2.608, 6.528, 8.458], [7.5, 4.251, 10.566], [9.007, 10.452, 5.878], [7.69, 9.725, 13.05], [2.808, 4.441, 10.64], [8.022, 0.831, 9.439], [10.491, 7.496, 11.773], [3.49, 7.952, 6.339], [4.837, 5.185, 13.674], [0.402, 9.221, 13.782], [8.158, 2.38, 8.905], [5.034, 8.495, 17.381], [8.546, 9.016, 5.126], [7.424, 0.618, 10.887], [6.987, 0.029, 8.478], [0.841, 7.789, 6.983], [8.214, 6.169, 5.356], [1.482, 3.083, 5.752], [5.959, 4.642, 12.62], [3.321, 7.749, 13.639], [6.249, 7.796, 6.045], [5.566, 3.624, 7.001], [2.108, 5.157, 9.313], [4.36, 7.617, 10.622], [10.132, 8.229, 9.29], [2.477, 4.132, 6.52], [10.492, 2.224, 7.695], [5.037, 5.108, 15.28], [3.154, 2.015, 11.92], [1.962, 8.543, 10.313], [0.609, 2.384, 16.008], [5.664, 2.043, 7.313], [4.088, 3.887, 6.372], [4.992, 8.235, 8.372], [0.668, 7.565, 10.317], [6.736, 4.058, 5.952], [10.424, 3.31, 10.162], [9.41, 3.754, 5.769], [3.648, 1.083, 21.501], [8.824, 1.264, 19.348], [2.236, 6.34, 21.986], [0.175, 6.178, 16.546], [0.193, 0.869, 19.06], [8.856, 2.841, 23.465], [8.858, 9.837, 23.466], [9.554, 3.132, 18.173], [1.12, 1.09, 21.7], [6.372, 4.591, 21.701], [0.799, 9.841, 23.512], [3.936, 8.131, 19.257], [10.152, 1.089, 23.093], [7.664, 2.859, 19.896], [2.426, 6.381, 19.883], [2.237, 9.84, 21.986], [9.829, 6.744, 14.089], [8.857, 6.341, 23.468], [7.767, 8.087, 17.682], [1.127, 6.549, 18.256], [8.157, 0.902, 17.5], [4.71, 3.025, 18.802], [5.095, 9.828, 19.641], [4.764, 6.193, 18.756], [1.256, 9.864, 18.179], [8.433, 4.638, 19.214], [8.9, 8.084, 21.508], [3.606, 9.838, 23.459], [8.9, 1.085, 21.509], [0.798, 2.841, 23.513], [7.262, 1.131, 13.994], [6.224, 10.307, 15.243], [8.882, 5.792, 15.718], [6.372, 1.092, 21.7], [3.647, 4.587, 21.502], [1.119, 4.59, 21.698], [4.9, 8.09, 23.087], [9.963, 5.947, 19.241], [7.488, 9.841, 21.993], [2.235, 2.841, 21.985], [2.211, 4.666, 17.82], [6.046, 2.84, 23.514], [4.985, 0.718, 17.484], [0.488, 9.957, 16.392], [9.291, 4.063, 14.933], [4.899, 1.089, 23.086], [10.152, 4.589, 23.092], [8.99, 2.431, 16.173], [7.723, 5.092, 17.347], [1.122, 8.089, 21.699], [6.373, 8.091, 21.702], [3.627, 4.598, 19.372], [4.9, 4.59, 23.086], [6.047, 6.34, 23.514], [7.366, 6.932, 15.274], [3.928, 1.075, 19.295], [2.569, 9.816, 19.846], [7.487, 2.841, 21.992], [3.605, 2.838, 23.456], [3.607, 6.341, 23.457], [0.8, 6.339, 23.512], [10.152, 8.089, 23.092], [3.218, 0.838, 15.079], [8.755, 7.865, 19.392], [3.649, 8.086, 21.501], [2.418, 2.836, 19.896], [7.979, 9.857, 19.786], [8.897, 4.588, 21.509], [7.487, 6.341, 21.994], [6.046, 9.842, 23.514], [4.401, 10.001, 15.883], [7.499, 6.325, 19.892], [0.064, 8.338, 18.786], [8.758, 9.021, 15.262], [2.446, 8.116, 17.853], [1.186, 2.66, 18.118], [6.025, 6.609, 16.87], [3.578, 8.346, 15.084], [2.526, 1.0, 17.839], [7.066, 2.473, 15.437], [1.201, 3.615, 12.774], [3.266, 8.958, 12.551], [9.634, 4.452, 12.061], [4.895, 2.836, 16.359], [6.589, 9.903, 18.045], [1.086, 11.072, 14.792], [4.48, 6.699, 13.235], [1.448, 4.618, 15.007], [3.946, 10.422, 10.51], [9.125, 1.001, 14.701]]}, "run_times": ["melt and quench of 2 cells with the learned potential PET-MAD, 64 runs (162 atoms): 1,963 to 6,374 s each on 4 vCPUs (AMD EPYC, Intel Xeon).", "r²SCAN relaxation, 128 runs (162 atoms): 132 to 959 s each on 16 vCPUs (AMD EPYC, Intel Xeon).", "HSE06 single point, 4 runs (162 atoms): 443 to 1,154 s each on 16 vCPUs (AMD EPYC, Intel Xeon)."]}